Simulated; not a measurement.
{"formula": "Rh2MoGa", "space_group": "P4/mmm", "property": "Bader charges", "method": {"name": "r²SCAN, with Bader's analysis of the density", "program": "our DFT code", "known_error": "In our tests on over 100 crystals, our DFT code's and VASP's mean charges of an element differed by 0.01 e in the median, and by about 0.3 e at most, in perchlorates, where our DFT code's match a calculation with all the electrons."}, "notes": ["A Bader charge is not an oxidation state: in a salt it's usually smaller, and in an alloy it also counts how the atoms share the space.", "Our own script averages the atoms' charges, and gives any maximum of the density on a bond between two like atoms of a non-metal or metalloid to those atoms.", "Electrons between the atoms, as in an electride, count as an atom's unless the density has a maximum there."], "structure": {"cell": {"a": 2.816, "c": 7.055}, "sites": [["Rh", "2g", 0, 0, 0.265], ["Mo", "1c", 0.5, 0.5, 0], ["Ga", "1d", 0.5, 0.5, 0.5]], "relaxed_in": "r²SCAN", "starting_structure": "a calculated one from the Alexandria database"}, "values": {"mean_charges_e": {"Rh": -0.68, "Mo": 0.77, "Ga": 0.58}, "mean_basin_volumes_Å3": {"Rh": 15.8, "Mo": 13.5, "Ga": 10.8}}, "ground_state": {"method": "r²SCAN", "program": "our DFT code", "energy_above_hull_meV_per_atom": 0, "magnetic_order": "none"}, "run_times": {"this_property": ["Our DFT code, r²SCAN single point with Bader charges (4 atoms, 3,888 k-points): 19 s on 4 vCPUs (AMD EPYC)."]}}